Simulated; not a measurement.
{"formula": "BaBiTaO6", "space_group": "P-31c", "property": "effective masses", "method": {"name": "r²SCAN without spin–orbit coupling or phonons, as the bare bands' conductivity masses, averaged over each edge's carriers at 300 K", "program": "The DFT code and BoltzTraP2 26.3.1", "known_error": "We have no test on bands as narrow as its holes', whose masses depend strongly on the functional, and whose real carriers often hop as small polarons, while in our tests the electrons' masses of 12 semiconductors were 8% off HSE06's."}, "notes": ["A carrier's mass is the harmonic mean over directions.", "The distance to the next band is the least at one k-point, among the states within 0.1 eV of the edge.", "Spin–orbit coupling on its heavy atoms can change the masses markedly.", "Coordinates of k are in the reciprocal axes of the conventional cell.", "The remaining notes are on the crystal's structure and ground state.", "The gap in r²SCAN is typically 20 to 30% too narrow, by our tests."], "values": {"electron_mass_mₑ": 0.65, "electron_masses_by_direction_mₑ": {"in the ab plane": 0.45, "along c": 7.1}, "electron_density_of_states_mass_mₑ": 0.96, "effective_density_of_conduction_states_at_300_K_per_cm3": 2.4e+19, "conduction_bottom_at": "Γ", "distance_to_the_next_conduction_band_eV": 0.0, "hole_mass_mₑ": 9.9, "hole_masses_by_direction_mₑ": {"in the ab plane": 12, "along c": 7.4}, "hole_density_of_states_mass_mₑ": 15, "effective_density_of_valence_states_at_300_K_per_cm3": 1.5e+21, "valence_top_at": "near k = (0.66, −0.32, 0.49)", "distance_to_the_next_valence_band_eV": 0.0}, "structure": {"cell": {"a": 5.516, "c": 11.36}, "sites": [["Ba", "2b", 0, 0, 0], ["Bi", "2c", "1/3", "2/3", 0.25], ["Ta", "2d", "2/3", "1/3", 0.25], ["O", "12i", 0.0144, 0.3977, 0.6493]], "relaxed_in": "r²SCAN", "starting_structure": "a calculated one from the Alexandria database"}, "ground_state": {"method": "r²SCAN", "program": "dft", "energy_above_hull_meV_per_atom": 50, "magnetic_order": "none"}, "run_times": {"this_property": ["r²SCAN single point with band energies, 2 runs (18 atoms, 32 k-points): 9 s (bands at 1 k-point) and 18 s (bands at 35 k-points) on 4 vCPUs (AMD EPYC).", "r²SCAN single point with band energies, 4 runs (18 atoms, 32 k-points): from 14 s (bands at 214 k-points) to 24 s (bands at 320 k-points) on 16 vCPUs (AMD EPYC), summing to 73 s.", "BoltzTraP2, band interpolation and Boltzmann transport (18 atoms, 10 bands, 354 irreducible k-points): 6 s on 4 vCPUs (Intel Xeon).", "Together these used 22 vCPU-minutes."]}}